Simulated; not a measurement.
{"molecule": "Ti(NH2)4", "what": "How tetraamidotitanium ionises, takes up an electron and breaks into ions, in the gas", "formula": "H8N4Ti", "ligands": {"NH2": "amido"}, "about": "Each species is calculated as one molecule in vacuum, in its lowest form found. Molecules are chosen to fill series, and some have never been made.", "series": ["The ions of M(NH2)4, in the gas", "The ions of Ti(NH2)3X, in the gas", "The ions of TiX4, in the gas", "The ions of TiF₄₋ₙ(NH2)ₙ, in the gas", "The ions of TiCl₄₋ₙ(NH2)ₙ, in the gas", "The ions of Ti(NH2)ₙ, in the gas", "The ions of Ti(NH2)₄₋ₙ(NMe2)ₙ, in the gas", "Ions by the loss of NH2 from M(NH2)4, in the gas", "Ions by the loss of NH2 from Ti(NH2)3X, in the gas", "Ions by the loss of X from Ti(NH2)3X, in the gas", "Ions by the loss of X from TiX4, in the gas", "Ions by the loss of NH2 from TiCl₄₋ₙ(NH2)ₙ, in the gas", "Ions by the loss of NH2 from Ti(NH2)ₙ, in the gas", "Ions by the loss of NH2 from Ti(NH2)₄₋ₙ(NMe2)ₙ, in the gas"], "method": {"program": "PySCF 2.15.1, with density fitting. Our own code converges most of its orbitals, by direct minimisation, moves the atoms, and does some of its sums in a faster order.", "structures": "Relaxed in ωB97X-D3(BJ) and def2-TZVP (def2-SVP on C and H past 12 atoms), with core potentials beyond Kr, and with diffuse s and p functions for an anion. Differences of its forces gave the harmonic vibrations. Hirshfeld's charges and spins rest on spherical, spin-restricted Hartree–Fock atoms in their ground configurations, with fractional fillings.", "search": "A neutral's shapes, conformers and spins were searched with the learned potential OrbMol-v2, and then with DFT. Each ion was relaxed in its likely spins, first in def2-SVP, from the neutral's structure, from forms that the potential proposed and, with up to 8 atoms, from stretched and bent ones. It's the lowest form that any start reached, even if its bonds changed. Other isomers weren't searched for, and may lie lower.", "energies": "Differences of single points on those structures, with all electrons and scalar relativity (X2C), in x2c-TZVPPall with diffuse s, p and d functions (on H, x2c-TZVPall with a diffuse s). Each electronic state is the lowest found in ωB97X-D3(BJ), and the other methods start from it. Open shells are unrestricted, and so is a singlet where that was found to lower it. The main method is ωB97M-V, whose VV10 term is added after convergence, and B2GP-PLYP is a double hybrid. Each species has the spin that is lowest in ωB97M-V, unless all three other functionals put another lower. PBE0, and r²SCAN more so, tend to spread a hole or an extra electron too widely, which makes such ions too stable. An anion counts only if it holds its electron, in ωB97M-V and at its own structure, since the energy of one that doesn't depends on the basis.", "CCSD(T)": "On BHandHLYP's determinant of the same state, in x2c-QZVPPall with diffuse s to f functions (on H, x2c-TZVPPall with diffuse s and p). The empty orbitals are cut to the natural ones with fillings over about 10⁻⁴, and MP2 adds the rest. The valence is correlated, with the outer core of groups 1 to 12 and the filled d shell of groups 13 and 14. It isn't extrapolated to a complete basis.", "shared_terms": "Every method's value includes the same spin–orbit shift, from two-component X2C with Boettger's screening, in a split-valence basis, with 30% exact and 70% non-collinear Slater exchange, whose spin part is scaled where a transition metal's spin would otherwise change. In tests that scaling itself lowered a state by up to 0.14 eV (2% of an ionisation energy), and which states had it isn't recorded. The shift can also miss much of a degenerate level's lowering, which matters most in small radicals of heavy metals. Adiabatic values and thresholds are for 0 K, with the same unscaled zero-point energies. Vertical ones have none. An affinity is positive where the anion lies below the neutral.", "neutrals_whose_search_was_refined_in_PBE0-D3(BJ)_in_dft": ["Ti(NH2)4", "Ti(NH2)3", "NH2"]}, "checks_against_measurements": ["On 24 measured vertical ionisation energies of transition metals' compounds (d⁰ and d¹⁰ halides and oxides, metallocenes and two carbonyls), ωB97M-V is off by a mean of 0.22 eV (2.3%), which passes the limit of 5% that was set beforehand, as do its trends. It had no case like this one, so this counts as unchecked.", "On 23 measured adiabatic ionisation energies of transition metals' compounds (small oxides, carbonyls, Cp compounds and three monofluorides), ωB97M-V is off by a mean of 0.22 eV (2.9%), which passes the limit of 5% that was set beforehand, as do its trends. It had no case like this one, so this counts as unchecked.", "On 36 measured adiabatic electron affinities of transition metals' compounds (mostly oxides and carbonyls, with only two halides), ωB97M-V is off by a mean of 0.20 eV (9.8%), which passes the limit of 12% that was set beforehand, as do its trends. It had no case like this one, so this counts as unchecked.", "On 14 measured vertical detachment energies (two thirds of them of metal halides' closed-shell anions), ωB97M-V is off by a mean of 0.13 eV (2.7%), but that is too few to judge. It gave no value for 1 more. Its mean signed error is -2.0%, and its largest is 0.22 eV. Its differences between related molecules are 17% off, and 5 of the 5 that are clearly not zero have the right sign. The other methods' mean errors are PBE0-D3(BJ) 11.1% on 14, r²SCAN-D4 15.0% on 14, B2GP-PLYP-D3(BJ) 5.4% on 14, CCSD(T) 1.2% on 14.", "On 16 measured thresholds of dissociative ionisation (of halomethanes, three hydrides and three carbonyls), ωB97M-V is off by a mean of 0.25 eV (2.1%), which passes the limit of 3% that was set beforehand, as do its trends. It had no case like this one, so this counts as unchecked.", "Vertical affinities and the other thresholds have no check of their own."], "check_of_the_search": "120 of these molecules, of up to 25 atoms, were drawn at random and calculated again from other starts, with twice the search. Of 63 main-group ones, 59 kept their ionisation energies and adiabatic affinity within 0.05 eV (about 0.5% of an ionisation energy), and in 1 a value changed by over 0.2 eV or only one search found the ion. Of 57 with a transition metal, 54 kept their ionisation energies and adiabatic affinity within 0.05 eV (about 0.5% of an ionisation energy), and in none a value changed by over 0.2 eV or only one search found the ion.", "check_in_a_second_code": "Psi4 1.11 repeated ωB97M-V's single points for 56 small molecules drawn at random, from its own first guess and with no search for the electronic state. Of 99 adiabatic ionisation energies and affinities, 88 agree within 0.02 eV (about 0.2% of an ionisation energy, or 1% of an affinity), and 9 differ by over 0.1 eV. In 8 of those Psi4's total energies are the higher, as they would be if it stopped in a higher state. The median difference is 0.3 meV. ", "doubts": ["Some of these results are doubtful; see the notes after them."], "ionisation": {"vertical_ionisation_energy": {"eV": {"ωB97M-V": 9.01, "PBE0-D3(BJ)": 8.63, "r²SCAN-D4": 8.33, "B2GP-PLYP-D3(BJ)": 8.93, "CCSD(T)": 9.0}, "agreement": "They agree on its sign, and span 0.68 eV (8% of ωB97M-V's).", "of_which_eV": {"spin–orbit": 0.0}}, "adiabatic_ionisation_energy": {"eV": {"ωB97M-V": 8.12, "PBE0-D3(BJ)": 7.9, "r²SCAN-D4": 7.77, "B2GP-PLYP-D3(BJ)": 8.03, "CCSD(T)": 8.14}, "agreement": "They agree on its sign, and span 0.37 eV (5% of ωB97M-V's).", "of_which_eV": {"zero-point": 0.0, "spin–orbit": 0.0}}, "the_ion's_relaxation_from_the_neutral's_structure_in_ωB97M-V_eV": -0.89, "the_orbital_that_is_emptied_in_ωB97M-V": {"percent_on": {"N 2p": 93, "Ti 3d": 6}, "rms_radius_Å": 1.9, "without_that_electron_it_is_a": "doublet"}}, "attachment": {"adiabatic_electron_affinity": {"eV": {"ωB97M-V": 0.3, "PBE0-D3(BJ)": 0.11, "r²SCAN-D4": -0.14, "B2GP-PLYP-D3(BJ)": 0.08, "CCSD(T)": 0.13}, "agreement": "They disagree on its sign, and span 0.44 eV (147% of ωB97M-V's).", "of_which_eV": {"zero-point": 0.08, "spin–orbit": 0.0}}, "anion's_vertical_detachment_energy": {"eV": {"ωB97M-V": 0.88, "PBE0-D3(BJ)": 0.7, "r²SCAN-D4": 0.36, "B2GP-PLYP-D3(BJ)": 0.6, "CCSD(T)": 0.69}, "agreement": "They agree on its sign, and span 0.52 eV (59% of ωB97M-V's).", "of_which_eV": {"spin–orbit": 0.0}}, "the_extra_electron's_orbital_in_the_relaxed_anion_in_ωB97M-V": {"percent_on": {"Ti 3d": 86, "H 1s": 8, "beyond the free atoms' filled and partly filled shells": 6}, "rms_radius_Å": 1.1, "without_that_electron_it_is_a": "singlet"}, "notes": ["At the neutral's structure, Ti(NH2)4⁻ isn't bound in these calculations, so no vertical affinity is given."]}, "breaking": {"a_threshold_is": "The least energy that an electron has to bring, for two parts at rest in their lowest forms. An ion can appear later than that, since no barrier or rate of breaking is calculated, and attachment happens only at the molecule's resonances, which aren't calculated either. A negative threshold means that the step gives out energy. To break a bond into neutrals or an ion pair, an electron usually has to excite the molecule first, which can take several eV more than the energy given. Only the breaks that are listed were calculated, and another, such as one within a ligand or the loss of H2 or HX, may need less.", "breaks": [{"parts": [{"species": "Ti(NH2)3", "name": "triamidotitanium", "spins": {"Ti(NH2)3": "doublet", "Ti(NH2)3⁺": "singlet", "Ti(NH2)3⁻": "singlet"}, "in_ωB97M-V_eV": {"adiabatic ionisation energy": 6.49, "adiabatic electron affinity": -0.14}}, {"species": "NH2", "name": "amino radical", "spins": {"NH2": "doublet", "NH2⁺": "triplet", "NH2⁻": "singlet"}, "in_ωB97M-V_eV": {"adiabatic ionisation energy": 11.11, "adiabatic electron affinity": 0.67}}], "thresholds": [{"bond dissociation energy at 0 K": "Ti(NH2)4 → Ti(NH2)3 + NH2", "eV": {"ωB97M-V": 3.52, "PBE0-D3(BJ)": 3.52, "r²SCAN-D4": 3.65, "B2GP-PLYP-D3(BJ)": 3.73, "CCSD(T)": 3.8}, "agreement": "They agree on its sign, and span 0.28 eV (8% of ωB97M-V's).", "of_which_eV": {"zero-point": -0.2, "spin–orbit": 0.0}}, {"dissociative ionisation": "e⁻ + Ti(NH2)4 → Ti(NH2)3⁺ + NH2 + 2 e⁻", "eV": {"ωB97M-V": 10.01, "PBE0-D3(BJ)": 9.89, "r²SCAN-D4": 9.84, "B2GP-PLYP-D3(BJ)": 9.99, "CCSD(T)": 10.18}, "agreement": "They agree on its sign, and span 0.34 eV (3% of ωB97M-V's).", "of_which_eV": {"zero-point": -0.11, "spin–orbit": 0.0}, "dissociation_energy_of_Ti(NH2)4⁺_into_these_in_ωB97M-V_eV": 1.89}, {"dissociative ionisation": "e⁻ + Ti(NH2)4 → Ti(NH2)3 + NH2⁺ + 2 e⁻", "eV": {"ωB97M-V": 14.63, "PBE0-D3(BJ)": 14.61, "r²SCAN-D4": 14.73, "B2GP-PLYP-D3(BJ)": 14.81, "CCSD(T)": 14.92}, "agreement": "They agree on its sign, and span 0.31 eV (2% of ωB97M-V's).", "of_which_eV": {"zero-point": -0.26, "spin–orbit": 0.0}, "dissociation_energy_of_Ti(NH2)4⁺_into_these_in_ωB97M-V_eV": 6.51}, {"dissociative attachment": "e⁻ + Ti(NH2)4 → Ti(NH2)3⁻ + NH2", "eV": {"ωB97M-V": 3.66, "PBE0-D3(BJ)": 3.73, "r²SCAN-D4": 3.8, "B2GP-PLYP-D3(BJ)": 3.95, "CCSD(T)": 3.86}, "agreement": "They agree on its sign, and span 0.29 eV (8% of ωB97M-V's).", "of_which_eV": {"zero-point": -0.27, "spin–orbit": 0.0}, "dissociation_energy_of_Ti(NH2)4⁻_into_these_in_ωB97M-V_eV": 3.96}, {"dissociative attachment": "e⁻ + Ti(NH2)4 → Ti(NH2)3 + NH2⁻", "eV": {"ωB97M-V": 2.85, "PBE0-D3(BJ)": 2.98, "r²SCAN-D4": 3.12, "B2GP-PLYP-D3(BJ)": 3.08, "CCSD(T)": 3.07}, "agreement": "They agree on its sign, and span 0.27 eV (9% of ωB97M-V's).", "of_which_eV": {"zero-point": -0.21, "spin–orbit": 0.0}, "dissociation_energy_of_Ti(NH2)4⁻_into_these_in_ωB97M-V_eV": 3.15}, {"ion pair": "e⁻ + Ti(NH2)4 → Ti(NH2)3⁺ + NH2⁻ + e⁻", "eV": {"ωB97M-V": 9.34, "PBE0-D3(BJ)": 9.35, "r²SCAN-D4": 9.3, "B2GP-PLYP-D3(BJ)": 9.34, "CCSD(T)": 9.46}, "agreement": "They agree on its sign, and span 0.16 eV (2% of ωB97M-V's).", "of_which_eV": {"zero-point": -0.12, "spin–orbit": 0.0}}]}], "notes": ["In ωB97M-V the lowest dissociative ionisation here is e⁻ + Ti(NH2)4 → Ti(NH2)3⁺ + NH2 + 2 e⁻, at 10.01 eV. It's the lowest in the other methods too.", "In ωB97M-V the lowest dissociative attachment here is e⁻ + Ti(NH2)4 → Ti(NH2)3 + NH2⁻, at 2.85 eV. It's the lowest in the other methods too."]}, "structures": [{"species": "Ti(NH2)4", "spin": "singlet", "in_ωB97X-D3(BJ)": {"parts": [{"part": "Ti", "count": 1, "Hirshfeld_charge_e": 0.58}, {"part": "NH2", "count": 4, "distances_Å": {"Ti–N": 1.894}, "Hirshfeld_charge_e": -0.15}], "angles_degrees": {"N–Ti–N": [108, 110]}, "zero_point_energy_eV": 2.694, "atoms_Å": "Ti 0.000 0.000 0.000; N 0.415 -1.034 -1.532; H 1.165 -0.800 -2.170; H 0.003 -1.921 -1.785; N 1.628 0.560 0.790; H 1.847 1.490 1.117; H 2.445 -0.035 0.853; N -1.040 1.505 -0.492; H -1.179 1.858 -1.428; H -1.617 2.016 0.165; N -1.004 -1.030 1.232; H -0.666 -1.425 2.099; H -2.002 -1.179 1.145"}}, {"species": "Ti(NH2)4⁺", "spin": "doublet", "⟨S²⟩_in_ωB97M-V": 0.76, "starts_relaxed": {"by the learned potential": 34, "by DFT": 2}, "in_ωB97X-D3(BJ)": {"parts": [{"part": "Ti", "count": 1, "Hirshfeld_charge_e": 0.68, "Hirshfeld_spin": -0.05}, {"part": "NH2", "count": 1, "distances_Å": {"Ti–N": 1.86}, "Hirshfeld_charge_e": 0.02, "Hirshfeld_spin": 0.14}, {"part": "NH2", "count": 2, "distances_Å": {"Ti–N": 1.845}, "Hirshfeld_charge_e": -0.01, "Hirshfeld_spin": 0.02}, {"part": "NH2", "count": 1, "distances_Å": {"Ti–N": 2.096}, "Hirshfeld_charge_e": 0.32, "Hirshfeld_spin": 0.87}], "angles_degrees": {"N–Ti–N": [96, 105, 116]}, "zero_point_energy_eV": 2.693, "atoms_Å": "Ti 0.000 0.000 0.000; N 0.295 -1.228 -1.366; H -0.322 -1.386 -2.158; H 1.119 -1.815 -1.464; N 1.496 0.507 0.953; H 2.373 -0.004 0.995; H 1.596 1.386 1.455; N -1.219 1.333 -0.375; H -1.909 1.313 -1.120; H -1.249 2.239 0.086; N -1.021 -1.325 1.263; H -0.585 -1.947 1.947; H -2.027 -1.505 1.244"}}, {"species": "Ti(NH2)4⁻", "spin": "doublet", "⟨S²⟩_in_ωB97M-V": 0.75, "starts_relaxed": {"by the learned potential": 34, "by DFT": 3}, "in_ωB97X-D3(BJ)": {"parts": [{"part": "Ti", "count": 1, "Hirshfeld_charge_e": 0.33, "Hirshfeld_spin": 0.89}, {"part": "NH2", "count": 4, "distances_Å": {"Ti–N": 2.003}, "Hirshfeld_charge_e": -0.33, "Hirshfeld_spin": 0.03}], "angles_degrees": {"N–Ti–N": [106, 117]}, "zero_point_energy_eV": 2.616, "atoms_Å": "Ti 0.000 0.000 0.000; N 0.288 -1.037 -1.690; H 0.551 -0.626 -2.578; H 0.523 -2.023 -1.725; N 1.628 0.581 1.013; H 2.209 1.372 0.761; H 2.177 -0.026 1.612; N -0.926 1.689 -0.553; H -1.644 1.742 -1.267; H -1.007 2.515 0.029; N -0.990 -1.232 1.231; H -1.078 -1.094 2.232; H -1.730 -1.863 0.940"}}], "notes_on_the_results": {"doubts": ["The methods disagree on the spin of Ti(NH2)3⁻: the triplet is lower in PBE0-D3(BJ) and B2GP-PLYP-D3(BJ), by up to 0.10 eV. The relaxed Ti(NH2)3⁻ is taken as the singlet in every method.", "In ωB97M-V, Ti(NH2)3⁻ is a mixture of spins (⟨S²⟩ is 0.34, against 0.00 for a pure singlet), and no energy is corrected for that.", "In the reference determinant of B2GP-PLYP-D3(BJ), Ti(NH2)4⁺ at the neutral's structure is a mixture of spins (⟨S²⟩ is 0.91, against 0.75 for a pure doublet), which makes B2GP-PLYP-D3(BJ) less sure."]}, "run_times": ["ωB97X-D3(BJ) relaxations of a neutral species, with its vibrations, and its single points in four functionals and with spin–orbit coupling, and its ions at that structure, its Hartree–Fock orbitals and its dipole in small fields, in PySCF, 3 runs (3 to 13 atoms): 36 to 855 s each on 4 vCPUs (AMD EPYC).", "CCSD(T) in a quadruple-zeta basis, in PySCF, 10 runs (10 to 13 atoms): 95 to 2,560 s each on 16 vCPUs (AMD EPYC, Intel Xeon).", "search over the ions' shapes, conformers and spins, with the learned potential OrbMol-v2, 3 runs (3 to 13 atoms): 16 to 108 s each on 4 vCPUs (AMD EPYC).", "ωB97X-D3(BJ) relaxations of a cation, with its vibrations, and its single points in four functionals and with spin–orbit coupling, in PySCF, 3 runs (3 to 13 atoms): 22 to 785 s each on 4 vCPUs (AMD EPYC).", "ωB97X-D3(BJ) relaxations of an anion, with its vibrations, and its single points in four functionals and with spin–orbit coupling, in PySCF, 3 runs (3 to 13 atoms): 26 to 1,428 s each on 4 vCPUs (AMD EPYC).", "CCSD(T) in a quadruple-zeta basis, in PySCF, 3 runs (3 atoms): 9 to 10 s each on 4 vCPUs (AMD EPYC)."]}